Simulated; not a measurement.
{"formula": "ZnSe", "space_group": "F-43m", "property": "the band gap as a Kohn–Sham gap plus an explicit derivative discontinuity", "method": {"name": "the GLLB-SC potential, starting from the crystal as relaxed in r²SCAN", "program": "GPAW 26.7.0", "run_in": "GLLB-SC", "in_general": "Kuisma and colleagues' potential (2010) models exact exchange, and jumps when an electron is added. It runs self-consistently on the ground state's structure, in any antiferromagnetic order, without spin–orbit coupling. Against measured gaps (Tran and Blaha's list, 2017), at measured cells, ours err by 0.35 eV without bias for 29 common s–p semiconductors. They average 0.8 eV too high for 19 wide-gap insulators, and 0.9 too low for four copper(I) compounds. GPAW gives the levels and the discontinuity, and our own scripts find the band edges. Any check in JDFTx uses pseudopotentials from an atomic solver of our own, since it can't read GPAW's files."}, "values": {"band_gap_in_GLLB-SC_in_eV": 2.28, "excess_of_the_least_direct_gap_over_the_band_gap_in_GLLB-SC_in_eV": 0}, "structure": {"cell": {"a": 5.666}, "sites": [["Zn", "4a", 0, 0, 0], ["Se", "4c", 0.25, 0.25, 0.25]], "relaxed_in": "r²SCAN", "starting_structure": "a measured one from the Crystallography Open Database"}, "notes_on_the_results": {"notes": ["Band gap in GLLB-SC, by GPAW, on the structure that r²SCAN gave: 2.28 eV, direct, at Γ.", "The Kohn–Sham levels lie 1.62 eV apart, and the derivative discontinuity raises the empty ones by 0.66 eV.", "Band gap in r²SCAN itself, by our DFT code in the ground state: 1.86 eV, direct, at Γ."]}, "run_times": {"this_calculation": ["GPAW, GLLB-SC ground state and band-edge search (2 atoms, 6×6×6 k-mesh): 22 s on 16 vCPUs (AMD EPYC)."]}}